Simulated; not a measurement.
{"formula": "Sc3HfGeSi7", "space_group": "Pmm2", "property": "optical response and colour of a metal", "method": {"name": "r²SCAN", "program": "dft", "known_error": "In our tests on 21 metals, its reflectance near 633 nm missed the measured one by 4 percentage points in the median, but by 19 to 28 in copper, TiN and AuAl₂, and in an earlier test by 38 in VN."}, "notes": ["The spectrum is that of independent particles, without local fields or spin–orbit coupling. The free electrons' damping isn't calculated, but taken as 0.1 eV. The transitions between bands are smeared by 0.1 eV, and their lifetimes, which would smooth peaks and dips, are left out.", "A reflectance is a flat surface's at normal incidence, and the colour is that of its mirror reflection in daylight. They and ε are means over polarisations. The film is free-standing and has that mean ε, and the sunlight is AM1.5G. The sphere is far smaller than the wavelength, and a value for a range is a mean over photon energy. The dip is the lowest clear local minimum from 390 to 750 nm, and its place is only rough.", "The lowest plasmon is taken as the first energy at which ε₁ rises through zero with an ε₂ under 2, or under 5 if that zero is sharp. The strongest peak of energy loss can lie far higher. Over 8 eV ε₁ often grazes zero, so the plasmon can be many eV wide, and another zero could have counted. Its energy hasn't been tested against measurement."], "structure": {"cell": {"a": 3.668, "b": 3.727, "c": 14.749}, "sites": [["Sc", "1a", 0, 0, 0], ["Sc", "1b", 0, 0.5, 0.4938], ["Sc", "1c", 0.5, 0, 0.7859], ["Hf", "1d", 0.5, 0.5, 0.2902], ["Ge", "1d", 0.5, 0.5, 0.943], ["Si", "1a", 0, 0, 0.3417], ["Si", "1a", 0, 0, 0.6395], ["Si", "1b", 0, 0.5, 0.1462], ["Si", "1b", 0, 0.5, 0.8364], ["Si", "1c", 0.5, 0, 0.1471], ["Si", "1c", 0.5, 0, 0.4454], ["Si", "1d", 0.5, 0.5, 0.6407]], "relaxed_in": "r²SCAN", "starting_structure": "a calculated one, made by putting other elements into a structure from the Materials Project or the Crystallography Open Database and relaxing it with the learned potential PET-OMat"}, "values": {"unscreened_plasma_energy_of_free_electrons_eV": 4.58, "least_unscreened_plasma_energy_over_polarisations_eV": 2.75, "polarisation_of_plasmon_and_onset": "along a", "lowest_plasmon_eV": 17.52, "interband_onset_eV": null, "reflectance_percent": {"450 nm": 48, "550 nm": 54, "633 nm": 56, "650 nm": 56}, "permittivity_at_633_nm": {"ε1": 1.0, "ε2": 23}, "dip_in_reflectance": {"wavelength_nm": 460, "reflectance_percent": 48}, "interband_ε2": {"0.5 eV": 51, "0.75 eV": 36, "1 eV": 26, "1.25 eV": 24, "1.5 eV": 24, "2 eV": 22, "3 eV": 18, "5 eV": 13}, "colour_CIELAB": {"L*": 78, "a*": 1, "b*": 5, "C*": 5}, "sunlight_absorbed_by_an_opaque_piece_percent": 42, "daylight_through_a_10_nm_film_percent": 22, "width_of_hyperbolic_range_eV": 0.0, "absorption_of_a_small_sphere_in_water_um2_per_um3": {"400 to 700 nm": 13, "700 to 1350 nm": 5.2}, "mean_interband_ε2_from_800_to_2500_nm": 30}, "ground_state": {"method": "r²SCAN", "program": "dft", "energy_above_hull_meV_per_atom": 52, "magnetic_order": "none"}, "notes_on_the_results": {"notes": ["The free electrons' plasma energy is 4.58 eV (5.4 along a, 5.1 along b and 2.7 along c). The plasmon is given for light polarised along a, where the crystal conducts best. That polarisation's ε₁ first rises through zero at 2.37 eV, but with an ε₂ of 15 that is too damped to count as a plasmon. The lowest zero that is sharp, or has little loss, is the plasmon at 17.52 eV.", "For light polarised along a, the ε₂ of the transitions between bands is already over 1 at 0.3 eV, the lowest energy that is looked at, so no onset is given. A clear window, in which it stays under 1 just above the plasmon, is looked for only where the plasmon lies under 5 eV.", "At 633 nm, by axis, ε is −2.9 + 20i along a, −1.6 + 24i along b and 7.6 + 25i along c. Depending on the polarisation, it reflects 57% along a, 58% along b and 54% along c, a contrast of 4 points.", "The absorption of a small sphere of it in water has no strong, clear peak between 0.5 and 5 eV, but rises to 42 μm² per μm³ by 5 eV. The sphere's plasmon needs ε₁ near −3.5 and a small ε₂.", "From 0.94 eV to 2.56 eV, ε₁ is negative for one polarisation and positive for another, and that is the widest of several such stretches. But to count as hyperbolic it has to be larger in size than ε₂ in both, and no such range is 0.05 eV wide. Within that stretch it comes nearest at 1.22 eV, where ε is −5.4 + 30i along a, −2.4 + 20i along b and 4.8 + 26i along c."]}, "run_times": {"this_property": ["r²SCAN single point with independent-particle optics (12 atoms, 288 k-points, 133 bands, k·p interpolation between the k-points): 2.5 min on 4 vCPUs (AMD EPYC)."]}}